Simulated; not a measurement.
{"formula": "Sc2Ir5GeB2", "space_group": "P4/mbm", "property": "Bader charges", "method": {"name": "r²SCAN, with Bader's analysis of the density", "program": "our DFT code", "known_error": "In our tests on over 100 crystals, our DFT code's and VASP's mean charges of an element differed by 0.01 e in the median, and by about 0.3 e at most, in perchlorates, where our DFT code's match a calculation with all the electrons."}, "notes": ["Sites are numbered by element in the order of the structure's list, and are given only where an element's atoms differ by 0.05 e or more.", "A Bader charge is not an oxidation state: in a salt it's usually smaller, and in an alloy it also counts how the atoms share the space.", "Our own script averages the atoms' charges, and gives any maximum of the density on a bond between two like atoms of a non-metal or metalloid to those atoms.", "Electrons between the atoms, as in an electride, count as an atom's unless the density has a maximum there.", "The values leave out spin–orbit coupling."], "values": {"mean_charges_e": {"Sc": 1.69, "Ir": -0.78, "Ge": 0.45, "B": 0.03}, "charges_of_unlike_sites_e": {"Ir1": -0.72, "Ir2": -0.8}, "mean_basin_volumes_Å3": {"Sc": 9.3, "Ir": 17.9, "Ge": 12.3, "B": 6.8}}, "structure": {"cell": {"a": 9.23, "c": 3.145}, "sites": [["Sc", "4g", 0.1753, 0.6753, 0], ["Ir", "2c", 0, 0.5, 0.5], ["Ir", "8j", 0.0711, 0.2156, 0.5], ["Ge", "2a", 0, 0, 0], ["B", "4g", 0.3763, 0.8763, 0]], "relaxed_in": "r²SCAN", "starting_structure": "a calculated one from the Materials Project"}, "ground_state": {"method": "r²SCAN", "program": "our DFT code", "energy_above_hull_meV_per_atom": 0, "magnetic_order": "none"}, "run_times": {"this_property": ["Our DFT code, r²SCAN single point with Bader charges (20 atoms, 324 k-points): 23 s on 16 vCPUs (Intel Xeon)."]}}